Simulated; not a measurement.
{"material": "amorphous La₀.₅Sc₀.₅O₁.₂₉N₀.₁₄ on GaN", "family": "amorphous insulators on GaN and silicon carbide", "design": {"channel": "GaN", "host": "Sc", "guest": "La", "share": 0.5, "nitrogen": 0.1}, "what": "one periodic stack of amorphous La₀.₅Sc₀.₅O₁.₂₉N₀.₁₄ and GaN(0001), with two interfaces", "formula": "Ga120La21Sc21H18N126O63", "method": "Quenched from the melt with the learned potential PET-MAD, and partly relaxed in r²SCAN with the channel's inner planes held. The barriers use this stack's line-up, HSE06 edges for the channel, and dielectric-dependent PBE0 edges for the vibrating glass. The channel is two mirrored halves, whose backs are capped with hydrogen and face each other across a gap.", "check_against_measurements": {"summary": "Barriers for holes were compared with 18 photoemission values from three groups, mostly of simple oxides on GaN. A change of insulator within one group's values was 0.63 eV off, against 1.03 eV for predicting no change, but among the metal oxides alone it was hardly better than predicting no change. Barriers for electrons failed the same check (1.6 eV off, no better than no change), and oxynitrides, the interface's own dipole and the other properties are unchecked.", "properties": {"barrier for holes": {"bar": "missed, with an error in a change of 0.63 eV, where 0.5 was allowed and predicting no change gives 1.03", "least_change_taken_as_resolved": "0.65 eV"}}, "failed": {"barrier for electrons": "an error in a change of 1.63 eV, against a bar of 0.50 and 1.60 for predicting no change"}}, "known_limit": "Against 12 measured cases on GaN and SiC, ten of this method's conduction edges were within about 0.8 eV, as often high as low. MgO's was about 3 eV too low, and that of an oxide of Al and Ti 1.5 eV too high. So a change in the barrier for electrons between insulators was no better than predicting none.", "caveats": ["By our own rule, a cell is partly crystallised if its cations' strongest Bragg peak is over half a perfect crystal's. Glassy ones have 0.15 to 0.4 of it, and some lie between.", "The hybrid's gaps of these glasses can miss those of real films by about 2 eV either way. Silica's is 9.9 eV against a measured 8.9 (Afanas'ev and Stesmans, 2000), and MgO's barriers on GaN are 2.3 eV for holes and 0.1 for electrons, against a measured 1.2 and 2.8 (Supardan and colleagues, 2019)."], "against_photoemission": "This very pair wasn't compared. In the check's La₂O₃ on GaN, the barrier for holes is 0.97 eV below one group's measured value. Nitrogen moves the valence edge, and this design may miss by another amount.", "quench_ps": 13.8, "partly_crystallised": false, "strongest_bragg_peak_of_the_cations": 0.238, "barriers_ev": {"electrons": 2.01, "holes": -0.728}, "r2scan_gap_at_one_k_point_ev": 0.808, "largest_force_left_ev_angstrom": 0.204, "structure_from_learned_potential": {"lattice_angstrom": [[9.567, 5.524, 0.0], [-9.567, 5.524, 0.0], [0.0, 0.0, 47.267]], "sites_fractional": [["Ga", 0.0031, 0.4991, 0.5972], ["Ga", 0.1694, 0.8327, 0.594], ["Ga", 0.0064, 0.0004, 0.5942], ["Ga", 0.1708, 0.332, 0.5944], ["Ga", 0.3397, 0.6653, 0.5932], ["Ga", 0.3375, 0.1657, 0.5926], ["Ga", 0.5046, 0.4998, 0.5924], ["Ga", 0.6693, 0.8335, 0.5926], ["Ga", 0.5014, 0.0001, 0.5951], ["Ga", 0.6688, 0.333, 0.5937], ["Ga", 0.8374, 0.6705, 0.591], ["Ga", 0.8321, 0.1641, 0.5938], ["N", 0.1694, 0.6646, 0.5814], ["N", 0.3356, 0.9981, 0.5803], ["N", 0.1703, 0.1667, 0.5803], ["N", 0.3351, 0.4975, 0.5799], ["N", 0.503, 0.8353, 0.5803], ["N", 0.5036, 0.333, 0.5796], ["N", 0.6678, 0.6672, 0.579], ["N", 0.8382, 0.0, 0.5806], ["N", 0.6673, 0.166, 0.5803], ["N", 0.8377, 0.4998, 0.5811], ["N", 0.0067, 0.8358, 0.5794], ["N", 0.0025, 0.3326, 0.5817], ["Ga", 0.1664, 0.666, 0.5394], ["Ga", 0.3337, 0.9994, 0.5388], ["Ga", 0.1669, 0.1668, 0.5387], ["Ga", 0.3331, 0.4994, 0.5385], ["Ga", 0.5002, 0.834, 0.5387], ["Ga", 0.5007, 0.3333, 0.5384], ["Ga", 0.6665, 0.6668, 0.538], ["Ga", 0.8344, 0.0003, 0.5388], ["Ga", 0.6665, 0.1663, 0.5388], ["Ga", 0.8343, 0.4993, 0.5391], ["Ga", 0.0016, 0.8344, 0.5383], ["Ga", 0.0005, 0.3337, 0.5395], ["N", 0.0, 0.5, 0.5251], ["N", 0.1667, 0.8333, 0.5251], ["N", 0.0, 0.0, 0.5251], ["N", 0.1667, 0.3333, 0.5251], ["N", 0.3333, 0.6667, 0.5251], ["N", 0.3333, 0.1667, 0.5251], ["N", 0.5, 0.5, 0.5251], ["N", 0.6667, 0.8333, 0.5251], ["N", 0.5, 0.0, 0.5251], ["N", 0.6667, 0.3333, 0.5251], ["N", 0.8333, 0.6667, 0.5251], ["N", 0.8333, 0.1667, 0.5251], ["Ga", 0.0, 0.5, 0.4837], ["Ga", 0.1667, 0.8333, 0.4837], ["Ga", 0.0, 0.0, 0.4837], ["Ga", 0.1667, 0.3333, 0.4837], ["Ga", 0.3333, 0.6667, 0.4837], ["Ga", 0.3333, 0.1667, 0.4837], ["Ga", 0.5, 0.5, 0.4837], ["Ga", 0.6667, 0.8333, 0.4837], ["Ga", 0.5, 0.0, 0.4837], ["Ga", 0.6667, 0.3333, 0.4837], ["Ga", 0.8333, 0.6667, 0.4837], ["Ga", 0.8333, 0.1667, 0.4837], ["N", 0.1667, 0.6667, 0.4702], ["N", 0.3333, 1.0, 0.4702], ["N", 0.1667, 0.1667, 0.4702], ["N", 0.3333, 0.5, 0.4702], ["N", 0.5, 0.8333, 0.4702], ["N", 0.5, 0.3333, 0.4702], ["N", 0.6667, 0.6667, 0.4702], ["N", 0.8333, 1.0, 0.4702], ["N", 0.6667, 0.1667, 0.4702], ["N", 0.8333, 0.5, 0.4702], ["N", 0.0, 0.8333, 0.4702], ["N", 1.0, 0.3333, 0.4702], ["Ga", 0.1667, 0.6667, 0.4288], ["Ga", 0.3333, 1.0, 0.4288], ["Ga", 0.1667, 0.1667, 0.4288], ["Ga", 0.3333, 0.5, 0.4288], ["Ga", 0.5, 0.8333, 0.4288], ["Ga", 0.5, 0.3333, 0.4288], ["Ga", 0.6667, 0.6667, 0.4288], ["Ga", 0.8333, 1.0, 0.4288], ["Ga", 0.6667, 0.1667, 0.4288], ["Ga", 0.8333, 0.5, 0.4288], ["Ga", 0.0, 0.8333, 0.4288], ["Ga", 1.0, 0.3333, 0.4288], ["N", 0.0, 0.5, 0.4152], ["N", 0.1667, 0.8333, 0.4152], ["N", 0.0, 0.0, 0.4152], ["N", 0.1667, 0.3333, 0.4152], ["N", 0.3333, 0.6667, 0.4152], ["N", 0.3333, 0.1667, 0.4152], ["N", 0.5, 0.5, 0.4152], ["N", 0.6667, 0.8333, 0.4152], ["N", 0.5, 0.0, 0.4152], ["N", 0.6667, 0.3333, 0.4152], ["N", 0.8333, 0.6667, 0.4152], ["N", 0.8333, 0.1667, 0.4152], ["Ga", 0.0, 0.5, 0.3738], ["Ga", 0.1667, 0.8333, 0.3738], ["Ga", 0.0, 0.0, 0.3738], ["Ga", 0.1667, 0.3333, 0.3738], ["Ga", 0.3333, 0.6667, 0.3738], ["Ga", 0.3333, 0.1667, 0.3738], ["Ga", 0.5, 0.5, 0.3738], ["Ga", 0.6667, 0.8333, 0.3738], ["Ga", 0.5, 0.0, 0.3738], ["Ga", 0.6667, 0.3333, 0.3738], ["Ga", 0.8333, 0.6667, 0.3738], ["Ga", 0.8333, 0.1667, 0.3738], ["N", 0.1667, 0.6667, 0.3603], ["N", 0.3333, 1.0, 0.3603], ["N", 0.1667, 0.1667, 0.3603], ["N", 0.3333, 0.5, 0.3603], ["N", 0.5, 0.8333, 0.3603], ["N", 0.5, 0.3333, 0.3603], ["N", 0.6667, 0.6667, 0.3603], ["N", 0.8333, 1.0, 0.3603], ["N", 0.6667, 0.1667, 0.3603], ["N", 0.8333, 0.5, 0.3603], ["N", 0.0, 0.8333, 0.3603], ["N", 1.0, 0.3333, 0.3603], ["H", 0.3333, 1.0, 0.3387], ["H", 0.1667, 0.1667, 0.3387], ["H", 0.3333, 0.5, 0.3387], ["H", 0.5, 0.8333, 0.3387], ["H", 0.6667, 0.6667, 0.3387], ["H", 0.6667, 0.1667, 0.3387], ["H", 0.8333, 0.5, 0.3387], ["H", 0.0, 0.8333, 0.3387], ["H", 1.0, 0.3333, 0.3387], ["Ga", 0.9998, 0.4962, 0.0089], ["Ga", 0.167, 0.8304, 0.9986], ["Ga", 0.0015, 0.9965, 0.9967], ["Ga", 0.1686, 0.3278, 0.002], ["Ga", 0.3307, 0.6599, 0.0016], ["Ga", 0.3341, 0.1651, 0.0083], ["Ga", 0.4976, 0.4975, 0.9997], ["Ga", 0.6658, 0.8313, 0.008], ["Ga", 0.5059, 0.9988, 0.0003], ["Ga", 0.6691, 0.3304, 0.9975], ["Ga", 0.8347, 0.6657, 0.9968], ["Ga", 0.833, 0.165, 0.9969], ["N", 0.1666, 0.6655, 0.0146], ["N", 0.3358, 0.9968, 0.0132], ["N", 0.1632, 0.1578, 0.0149], ["N", 0.3336, 0.4962, 0.0149], ["N", 0.4968, 0.8277, 0.015], ["N", 0.5034, 0.333, 0.0134], ["N", 0.6676, 0.6634, 0.0133], ["N", 0.8356, 0.9996, 0.0125], ["N", 0.6706, 0.1677, 0.0132], ["N", 0.8323, 0.499, 0.0131], ["N", 0.9999, 0.8306, 0.012], ["N", 1.0, 0.3282, 0.0139], ["Ga", 0.1682, 0.6686, 0.0562], ["Ga", 0.3335, 0.9976, 0.0556], ["Ga", 0.1644, 0.1648, 0.0562], ["Ga", 0.3338, 0.4997, 0.0556], ["Ga", 0.4985, 0.8328, 0.0564], ["Ga", 0.5025, 0.3352, 0.0556], ["Ga", 0.6672, 0.6647, 0.0555], ["Ga", 0.8361, 0.0024, 0.055], ["Ga", 0.6679, 0.1675, 0.0543], ["Ga", 0.8309, 0.5002, 0.0554], ["Ga", 0.9998, 0.8332, 0.0537], ["Ga", 0.9995, 0.3305, 0.056], ["N", 0.0, 0.5, 0.0685], ["N", 0.1667, 0.8333, 0.0685], ["N", 0.0, 0.0, 0.0685], ["N", 0.1667, 0.3333, 0.0685], ["N", 0.3333, 0.6667, 0.0685], ["N", 0.3333, 0.1667, 0.0685], ["N", 0.5, 0.5, 0.0685], ["N", 0.6667, 0.8333, 0.0685], ["N", 0.5, 0.0, 0.0685], ["N", 0.6667, 0.3333, 0.0685], ["N", 0.8333, 0.6667, 0.0685], ["N", 0.8333, 0.1667, 0.0685], ["Ga", 0.0, 0.5, 0.1099], ["Ga", 0.1667, 0.8333, 0.1099], ["Ga", 0.0, 0.0, 0.1099], ["Ga", 0.1667, 0.3333, 0.1099], ["Ga", 0.3333, 0.6667, 0.1099], ["Ga", 0.3333, 0.1667, 0.1099], ["Ga", 0.5, 0.5, 0.1099], ["Ga", 0.6667, 0.8333, 0.1099], ["Ga", 0.5, 0.0, 0.1099], ["Ga", 0.6667, 0.3333, 0.1099], ["Ga", 0.8333, 0.6667, 0.1099], ["Ga", 0.8333, 0.1667, 0.1099], ["N", 0.1667, 0.6667, 0.1234], ["N", 0.3333, 1.0, 0.1234], ["N", 0.1667, 0.1667, 0.1234], ["N", 0.3333, 0.5, 0.1234], ["N", 0.5, 0.8333, 0.1234], ["N", 0.5, 0.3333, 0.1234], ["N", 0.6667, 0.6667, 0.1234], ["N", 0.8333, 1.0, 0.1234], ["N", 0.6667, 0.1667, 0.1234], ["N", 0.8333, 0.5, 0.1234], ["N", 0.0, 0.8333, 0.1234], ["N", 1.0, 0.3333, 0.1234], ["Ga", 0.1667, 0.6667, 0.1648], ["Ga", 0.3333, 1.0, 0.1648], ["Ga", 0.1667, 0.1667, 0.1648], ["Ga", 0.3333, 0.5, 0.1648], ["Ga", 0.5, 0.8333, 0.1648], ["Ga", 0.5, 0.3333, 0.1648], ["Ga", 0.6667, 0.6667, 0.1648], ["Ga", 0.8333, 1.0, 0.1648], ["Ga", 0.6667, 0.1667, 0.1648], ["Ga", 0.8333, 0.5, 0.1648], ["Ga", 0.0, 0.8333, 0.1648], ["Ga", 1.0, 0.3333, 0.1648], ["N", 0.0, 0.5, 0.1784], ["N", 0.1667, 0.8333, 0.1784], ["N", 0.0, 0.0, 0.1784], ["N", 0.1667, 0.3333, 0.1784], ["N", 0.3333, 0.6667, 0.1784], ["N", 0.3333, 0.1667, 0.1784], ["N", 0.5, 0.5, 0.1784], ["N", 0.6667, 0.8333, 0.1784], ["N", 0.5, 0.0, 0.1784], ["N", 0.6667, 0.3333, 0.1784], ["N", 0.8333, 0.6667, 0.1784], ["N", 0.8333, 0.1667, 0.1784], ["Ga", 0.0, 0.5, 0.2198], ["Ga", 0.1667, 0.8333, 0.2198], ["Ga", 0.0, 0.0, 0.2198], ["Ga", 0.1667, 0.3333, 0.2198], ["Ga", 0.3333, 0.6667, 0.2198], ["Ga", 0.3333, 0.1667, 0.2198], ["Ga", 0.5, 0.5, 0.2198], ["Ga", 0.6667, 0.8333, 0.2198], ["Ga", 0.5, 0.0, 0.2198], ["Ga", 0.6667, 0.3333, 0.2198], ["Ga", 0.8333, 0.6667, 0.2198], ["Ga", 0.8333, 0.1667, 0.2198], ["N", 0.1667, 0.6667, 0.2333], ["N", 0.3333, 1.0, 0.2333], ["N", 0.1667, 0.1667, 0.2333], ["N", 0.3333, 0.5, 0.2333], ["N", 0.5, 0.8333, 0.2333], ["N", 0.5, 0.3333, 0.2333], ["N", 0.6667, 0.6667, 0.2333], ["N", 0.8333, 1.0, 0.2333], ["N", 0.6667, 0.1667, 0.2333], ["N", 0.8333, 0.5, 0.2333], ["N", 0.0, 0.8333, 0.2333], ["N", 1.0, 0.3333, 0.2333], ["H", 0.3333, 1.0, 0.2549], ["H", 0.1667, 0.1667, 0.2549], ["H", 0.3333, 0.5, 0.2549], ["H", 0.5, 0.8333, 0.2549], ["H", 0.6667, 0.6667, 0.2549], ["H", 0.6667, 0.1667, 0.2549], ["H", 0.8333, 0.5, 0.2549], ["H", 0.0, 0.8333, 0.2549], ["H", 1.0, 0.3333, 0.2549], ["O", 0.6736, 0.3398, 0.9591], ["O", 0.5347, 0.5146, 0.853], ["O", 0.8372, 0.3173, 0.8571], ["La", 0.3748, 0.7553, 0.8133], ["Sc", 0.8425, 0.8462, 0.6532], ["Sc", 0.1974, 0.6717, 0.65], ["O", 0.5402, 0.8238, 0.6833], ["O", 0.2658, 0.5119, 0.7879], ["La", 0.8133, 0.8497, 0.9249], ["La", 0.7046, 0.43, 0.8679], ["Sc", 0.669, 0.9985, 0.6577], ["O", 0.5893, 0.7436, 0.7966], ["O", 0.3095, 0.6417, 0.9633], ["O", 0.0069, 0.9002, 0.8319], ["O", 0.6153, 0.1166, 0.6865], ["O", 0.0906, 0.4134, 0.9251], ["O", 0.831, 0.9917, 0.6783], ["O", 0.3542, 0.6632, 0.6327], ["O", 0.0403, 0.5024, 0.7397], ["La", 0.0666, 0.7197, 0.7244], ["La", 0.0813, 0.9221, 0.7864], ["O", 0.5907, 0.244, 0.8303], ["N", 0.0122, 0.4979, 0.6383], ["La", 0.8201, 0.531, 0.6586], ["La", 0.7463, 0.9847, 0.7858], ["La", 0.7815, 0.8623, 0.7182], ["O", 0.389, 0.4069, 0.7375], ["O", 0.9161, 0.5597, 0.8915], ["O", 0.7167, 0.4361, 0.703], ["O", 0.4108, 0.9983, 0.9174], ["O", 0.1898, 0.1857, 0.9109], ["Sc", 0.6343, 0.4855, 0.9373], ["La", 0.0401, 0.7341, 0.8559], ["Sc", 0.5215, 0.6519, 0.8856], ["La", 0.4558, 0.8925, 0.7185], ["O", 0.8234, 0.1603, 0.6332], ["N", 0.4083, 0.7084, 0.8582], ["O", 0.541, 0.4738, 0.793], ["Sc", 0.9974, 0.3093, 0.6509], ["Sc", 0.3796, 0.094, 0.8288], ["La", 0.6492, 0.1399, 0.9258], ["O", 0.6826, 0.6323, 0.9058], ["O", 0.8578, 0.1116, 0.8281], ["O", 0.1798, 0.8292, 0.6341], ["O", 0.9025, 0.3579, 0.7905], ["O", 0.894, 0.0695, 0.9051], ["N", 0.2199, 0.7295, 0.9046], ["Sc", 0.4063, 0.8737, 0.879], ["Sc", 0.6458, 0.6246, 0.8204], ["O", 0.2107, 0.6882, 0.6928], ["O", 0.8516, 0.1722, 0.959], ["Sc", 0.0897, 0.535, 0.7811], ["O", 0.5995, 0.0533, 0.8786], ["O", 0.5366, 0.8087, 0.915], ["O", 0.1048, 0.7238, 0.7759], ["O", 0.1015, 0.5627, 0.8298], ["Sc", 0.4769, 0.5846, 0.763], ["Sc", 0.3005, 0.477, 0.9417], ["O", 0.6912, 0.009, 0.739], ["La", 0.1987, 0.9844, 0.9238], ["O", 0.2583, 0.9452, 0.7263], ["O", 0.3955, 0.2263, 0.6844], ["N", 0.3018, 0.1883, 0.8539], ["Sc", 0.0246, 0.2008, 0.9348], ["Sc", 0.5219, 0.1791, 0.6558], ["La", 0.0287, 0.5926, 0.9323], ["O", 0.2948, 0.8941, 0.8452], ["O", 0.547, 0.3289, 0.9072], ["O", 0.5018, 0.4982, 0.6317], ["Sc", 0.5143, 0.6647, 0.6564], ["Sc", 0.9721, 0.3353, 0.8289], ["Sc", 0.6841, 0.1223, 0.8427], ["O", 0.5113, 0.0154, 0.6346], ["O", 0.7988, 0.5806, 0.8275], ["O", 0.602, 0.2352, 0.752], ["La", 0.185, 0.5173, 0.877], ["O", 0.1847, 0.305, 0.9649], ["O", 0.6706, 0.8357, 0.6325], ["O", 0.1823, 0.8208, 0.9606], ["O", 0.5624, 0.9883, 0.8113], ["O", 0.6453, 0.6396, 0.7382], ["O", 0.9973, 0.325, 0.6923], ["O", 0.3935, 0.6874, 0.7418], ["O", 0.3939, 0.4928, 0.6826], ["La", 0.22, 0.4845, 0.7149], ["O", 0.4898, 0.4968, 0.9612], ["O", 0.9737, 0.8193, 0.6885], ["O", 0.6831, 0.6675, 0.679], ["O", 0.6625, 0.3361, 0.6337], ["La", 0.1755, 0.9864, 0.6646], ["O", 0.0046, 0.0009, 0.958], ["Sc", 0.5703, 0.5038, 0.7065], ["La", 0.034, 0.0795, 0.8639], ["La", 0.3135, 0.3385, 0.8154], ["O", 0.1735, 0.3186, 0.635], ["O", 0.8175, 0.6528, 0.9584], ["La", 0.7831, 0.2625, 0.7189], ["Sc", 0.3517, 0.3411, 0.6524], ["O", 0.8414, 0.6948, 0.6293], ["O", 0.909, 0.9325, 0.7622], ["O", 0.3473, 0.168, 0.6322], ["O", 0.531, 0.9784, 0.9635], ["O", 0.1301, 0.3174, 0.8465], ["O", 0.0197, 0.9912, 0.6337], ["La", 0.3818, 0.1858, 0.7407], ["La", 0.6951, 0.3748, 0.7905], ["N", 0.3003, 0.1315, 0.7912], ["Sc", 0.3834, 0.8177, 0.9378], ["Sc", 0.3683, 0.3123, 0.889], ["N", 0.3582, 0.4861, 0.9015], ["O", 0.0057, 0.8766, 0.8954]]}, "structure_after_r2scan": {"lattice_angstrom": [[9.567, 5.524, 0.0], [-9.567, 5.524, 0.0], [0.0, 0.0, 47.267]], "sites_fractional": [["Ga", 0.0049, 0.5012, 0.5964], ["Ga", 0.1696, 0.8345, 0.5934], ["Ga", 0.0052, 0.0015, 0.5945], ["Ga", 0.1705, 0.3335, 0.5941], ["Ga", 0.34, 0.6683, 0.5926], ["Ga", 0.3375, 0.1687, 0.594], ["Ga", 0.5042, 0.5031, 0.5926], ["Ga", 0.669, 0.8358, 0.5931], ["Ga", 0.5024, 0.0039, 0.5952], ["Ga", 0.6706, 0.3365, 0.5935], ["Ga", 0.8356, 0.672, 0.5907], ["Ga", 0.8334, 0.1665, 0.5935], ["N", 0.1704, 0.6675, 0.5805], ["N", 0.3362, 0.0021, 0.5805], ["N", 0.1706, 0.1678, 0.5804], ["N", 0.3347, 0.4995, 0.5796], ["N", 0.5038, 0.839, 0.5801], ["N", 0.5032, 0.3352, 0.5799], ["N", 0.6665, 0.6696, 0.5787], ["N", 0.838, 0.0015, 0.5803], ["N", 0.6686, 0.1691, 0.58], ["N", 0.8387, 0.5029, 0.5805], ["N", 0.0061, 0.8373, 0.5792], ["N", 0.0031, 0.334, 0.5809], ["Ga", 0.1665, 0.6663, 0.5392], ["Ga", 0.334, 0.0003, 0.5392], ["Ga", 0.1671, 0.1668, 0.5392], ["Ga", 0.333, 0.4995, 0.5387], ["Ga", 0.5006, 0.8347, 0.5389], ["Ga", 0.5004, 0.3334, 0.5388], ["Ga", 0.6661, 0.6671, 0.5381], ["Ga", 0.8343, 0.0003, 0.5391], ["Ga", 0.6666, 0.1667, 0.539], ["Ga", 0.8345, 0.4999, 0.5391], ["Ga", 0.0015, 0.8347, 0.5385], ["Ga", 0.0006, 0.3339, 0.5395], ["N", 0.0, 0.5, 0.5251], ["N", 0.1667, 0.8333, 0.5251], ["N", 0.0, 0.0, 0.5251], ["N", 0.1667, 0.3333, 0.5251], ["N", 0.3333, 0.6667, 0.5251], ["N", 0.3333, 0.1667, 0.5251], ["N", 0.5, 0.5, 0.5251], ["N", 0.6667, 0.8333, 0.5251], ["N", 0.5, 0.0, 0.5251], ["N", 0.6667, 0.3333, 0.5251], ["N", 0.8333, 0.6667, 0.5251], ["N", 0.8333, 0.1667, 0.5251], ["Ga", 0.0, 0.5, 0.4837], ["Ga", 0.1667, 0.8333, 0.4837], ["Ga", 0.0, 0.0, 0.4837], ["Ga", 0.1667, 0.3333, 0.4837], ["Ga", 0.3333, 0.6667, 0.4837], ["Ga", 0.3333, 0.1667, 0.4837], ["Ga", 0.5, 0.5, 0.4837], ["Ga", 0.6667, 0.8333, 0.4837], ["Ga", 0.5, 0.0, 0.4837], ["Ga", 0.6667, 0.3333, 0.4837], ["Ga", 0.8333, 0.6667, 0.4837], ["Ga", 0.8333, 0.1667, 0.4837], ["N", 0.1667, 0.6667, 0.4702], ["N", 0.3333, 1.0, 0.4702], ["N", 0.1667, 0.1667, 0.4702], ["N", 0.3333, 0.5, 0.4702], ["N", 0.5, 0.8333, 0.4702], ["N", 0.5, 0.3333, 0.4702], ["N", 0.6667, 0.6667, 0.4702], ["N", 0.8333, 1.0, 0.4702], ["N", 0.6667, 0.1667, 0.4702], ["N", 0.8333, 0.5, 0.4702], ["N", 0.0, 0.8333, 0.4702], ["N", 1.0, 0.3333, 0.4702], ["Ga", 0.1667, 0.6667, 0.4288], ["Ga", 0.3333, 1.0, 0.4288], ["Ga", 0.1667, 0.1667, 0.4288], ["Ga", 0.3333, 0.5, 0.4288], ["Ga", 0.5, 0.8333, 0.4288], ["Ga", 0.5, 0.3333, 0.4288], ["Ga", 0.6667, 0.6667, 0.4288], ["Ga", 0.8333, 1.0, 0.4288], ["Ga", 0.6667, 0.1667, 0.4288], ["Ga", 0.8333, 0.5, 0.4288], ["Ga", 0.0, 0.8333, 0.4288], ["Ga", 1.0, 0.3333, 0.4288], ["N", 0.0, 0.5, 0.4152], ["N", 0.1667, 0.8333, 0.4152], ["N", 0.0, 0.0, 0.4152], ["N", 0.1667, 0.3333, 0.4152], ["N", 0.3333, 0.6667, 0.4152], ["N", 0.3333, 0.1667, 0.4152], ["N", 0.5, 0.5, 0.4152], ["N", 0.6667, 0.8333, 0.4152], ["N", 0.5, 0.0, 0.4152], ["N", 0.6667, 0.3333, 0.4152], ["N", 0.8333, 0.6667, 0.4152], ["N", 0.8333, 0.1667, 0.4152], ["Ga", 0.0, 0.5, 0.3738], ["Ga", 0.1667, 0.8333, 0.3738], ["Ga", 0.0, 0.0, 0.3738], ["Ga", 0.1667, 0.3333, 0.3738], ["Ga", 0.3333, 0.6667, 0.3738], ["Ga", 0.3333, 0.1667, 0.3738], ["Ga", 0.5, 0.5, 0.3738], ["Ga", 0.6667, 0.8333, 0.3738], ["Ga", 0.5, 0.0, 0.3738], ["Ga", 0.6667, 0.3333, 0.3738], ["Ga", 0.8333, 0.6667, 0.3738], ["Ga", 0.8333, 0.1667, 0.3738], ["N", 0.1667, 0.6667, 0.3603], ["N", 0.3333, 1.0, 0.3603], ["N", 0.1667, 0.1667, 0.3603], ["N", 0.3333, 0.5, 0.3603], ["N", 0.5, 0.8333, 0.3603], ["N", 0.5, 0.3333, 0.3603], ["N", 0.6667, 0.6667, 0.3603], ["N", 0.8333, 1.0, 0.3603], ["N", 0.6667, 0.1667, 0.3603], ["N", 0.8333, 0.5, 0.3603], ["N", 0.0, 0.8333, 0.3603], ["N", 1.0, 0.3333, 0.3603], ["H", 0.3333, 1.0, 0.3387], ["H", 0.1667, 0.1667, 0.3387], ["H", 0.3333, 0.5, 0.3387], ["H", 0.5, 0.8333, 0.3387], ["H", 0.6667, 0.6667, 0.3387], ["H", 0.6667, 0.1667, 0.3387], ["H", 0.8333, 0.5, 0.3387], ["H", 0.0, 0.8333, 0.3387], ["H", 1.0, 0.3333, 0.3387], ["Ga", 0.9978, 0.498, 0.0073], ["Ga", 0.162, 0.8326, 0.998], ["Ga", 0.9975, 0.9977, 0.9963], ["Ga", 0.1636, 0.3284, 0.001], ["Ga", 0.3273, 0.6631, 0.0004], ["Ga", 0.332, 0.1666, 0.007], ["Ga", 0.4908, 0.4984, 0.9986], ["Ga", 0.6624, 0.8324, 0.0071], ["Ga", 0.5014, 0.9994, 0.9993], ["Ga", 0.6646, 0.3318, 0.9952], ["Ga", 0.8293, 0.6669, 0.9961], ["Ga", 0.8275, 0.1655, 0.9973], ["N", 0.1634, 0.6682, 0.0145], ["N", 0.3319, 0.998, 0.0132], ["N", 0.1614, 0.1598, 0.0144], ["N", 0.3279, 0.4977, 0.0145], ["N", 0.4941, 0.8291, 0.0147], ["N", 0.5001, 0.3353, 0.0129], ["N", 0.6624, 0.6635, 0.013], ["N", 0.8323, 0.0003, 0.0128], ["N", 0.6647, 0.169, 0.0128], ["N", 0.8295, 0.4999, 0.0122], ["N", 0.9948, 0.8313, 0.0121], ["N", 0.9959, 0.3294, 0.0139], ["Ga", 0.1676, 0.6685, 0.0556], ["Ga", 0.3331, 0.998, 0.0551], ["Ga", 0.1643, 0.1651, 0.0556], ["Ga", 0.3331, 0.4999, 0.0549], ["Ga", 0.498, 0.8329, 0.0558], ["Ga", 0.5023, 0.3353, 0.0548], ["Ga", 0.6666, 0.6648, 0.0549], ["Ga", 0.8355, 0.0021, 0.0547], ["Ga", 0.6669, 0.1679, 0.0538], ["Ga", 0.8305, 0.5, 0.0545], ["Ga", 0.9989, 0.8331, 0.0534], ["Ga", 0.9992, 0.3313, 0.0554], ["N", 0.0, 0.5, 0.0685], ["N", 0.1667, 0.8333, 0.0685], ["N", 0.0, 0.0, 0.0685], ["N", 0.1667, 0.3333, 0.0685], ["N", 0.3333, 0.6667, 0.0685], ["N", 0.3333, 0.1667, 0.0685], ["N", 0.5, 0.5, 0.0685], ["N", 0.6667, 0.8333, 0.0685], ["N", 0.5, 0.0, 0.0685], ["N", 0.6667, 0.3333, 0.0685], ["N", 0.8333, 0.6667, 0.0685], ["N", 0.8333, 0.1667, 0.0685], ["Ga", 0.0, 0.5, 0.1099], ["Ga", 0.1667, 0.8333, 0.1099], ["Ga", 0.0, 0.0, 0.1099], ["Ga", 0.1667, 0.3333, 0.1099], ["Ga", 0.3333, 0.6667, 0.1099], ["Ga", 0.3333, 0.1667, 0.1099], ["Ga", 0.5, 0.5, 0.1099], ["Ga", 0.6667, 0.8333, 0.1099], ["Ga", 0.5, 0.0, 0.1099], ["Ga", 0.6667, 0.3333, 0.1099], ["Ga", 0.8333, 0.6667, 0.1099], ["Ga", 0.8333, 0.1667, 0.1099], ["N", 0.1667, 0.6667, 0.1234], ["N", 0.3333, 1.0, 0.1234], ["N", 0.1667, 0.1667, 0.1234], ["N", 0.3333, 0.5, 0.1234], ["N", 0.5, 0.8333, 0.1234], ["N", 0.5, 0.3333, 0.1234], ["N", 0.6667, 0.6667, 0.1234], ["N", 0.8333, 1.0, 0.1234], ["N", 0.6667, 0.1667, 0.1234], ["N", 0.8333, 0.5, 0.1234], ["N", 0.0, 0.8333, 0.1234], ["N", 1.0, 0.3333, 0.1234], ["Ga", 0.1667, 0.6667, 0.1648], ["Ga", 0.3333, 1.0, 0.1648], ["Ga", 0.1667, 0.1667, 0.1648], ["Ga", 0.3333, 0.5, 0.1648], ["Ga", 0.5, 0.8333, 0.1648], ["Ga", 0.5, 0.3333, 0.1648], ["Ga", 0.6667, 0.6667, 0.1648], ["Ga", 0.8333, 1.0, 0.1648], ["Ga", 0.6667, 0.1667, 0.1648], ["Ga", 0.8333, 0.5, 0.1648], ["Ga", 0.0, 0.8333, 0.1648], ["Ga", 1.0, 0.3333, 0.1648], ["N", 0.0, 0.5, 0.1784], ["N", 0.1667, 0.8333, 0.1784], ["N", 0.0, 0.0, 0.1784], ["N", 0.1667, 0.3333, 0.1784], ["N", 0.3333, 0.6667, 0.1784], ["N", 0.3333, 0.1667, 0.1784], ["N", 0.5, 0.5, 0.1784], ["N", 0.6667, 0.8333, 0.1784], ["N", 0.5, 0.0, 0.1784], ["N", 0.6667, 0.3333, 0.1784], ["N", 0.8333, 0.6667, 0.1784], ["N", 0.8333, 0.1667, 0.1784], ["Ga", 0.0, 0.5, 0.2198], ["Ga", 0.1667, 0.8333, 0.2198], ["Ga", 0.0, 0.0, 0.2198], ["Ga", 0.1667, 0.3333, 0.2198], ["Ga", 0.3333, 0.6667, 0.2198], ["Ga", 0.3333, 0.1667, 0.2198], ["Ga", 0.5, 0.5, 0.2198], ["Ga", 0.6667, 0.8333, 0.2198], ["Ga", 0.5, 0.0, 0.2198], ["Ga", 0.6667, 0.3333, 0.2198], ["Ga", 0.8333, 0.6667, 0.2198], ["Ga", 0.8333, 0.1667, 0.2198], ["N", 0.1667, 0.6667, 0.2333], ["N", 0.3333, 1.0, 0.2333], ["N", 0.1667, 0.1667, 0.2333], ["N", 0.3333, 0.5, 0.2333], ["N", 0.5, 0.8333, 0.2333], ["N", 0.5, 0.3333, 0.2333], ["N", 0.6667, 0.6667, 0.2333], ["N", 0.8333, 1.0, 0.2333], ["N", 0.6667, 0.1667, 0.2333], ["N", 0.8333, 0.5, 0.2333], ["N", 0.0, 0.8333, 0.2333], ["N", 1.0, 0.3333, 0.2333], ["H", 0.3333, 1.0, 0.2549], ["H", 0.1667, 0.1667, 0.2549], ["H", 0.3333, 0.5, 0.2549], ["H", 0.5, 0.8333, 0.2549], ["H", 0.6667, 0.6667, 0.2549], ["H", 0.6667, 0.1667, 0.2549], ["H", 0.8333, 0.5, 0.2549], ["H", 0.0, 0.8333, 0.2549], ["H", 1.0, 0.3333, 0.2549], ["O", 0.6604, 0.3457, 0.9573], ["O", 0.503, 0.5237, 0.8556], ["O", 0.8021, 0.3241, 0.8544], ["La", 0.3434, 0.7626, 0.8116], ["Sc", 0.8382, 0.8455, 0.6542], ["Sc", 0.1985, 0.6755, 0.6501], ["O", 0.5359, 0.8397, 0.6824], ["O", 0.2339, 0.5248, 0.7822], ["La", 0.8021, 0.8557, 0.9254], ["La", 0.6644, 0.4248, 0.8666], ["Sc", 0.6731, 0.0118, 0.6579], ["O", 0.5621, 0.748, 0.7963], ["O", 0.2967, 0.649, 0.9627], ["O", 0.9649, 0.9059, 0.8329], ["O", 0.6253, 0.1363, 0.6853], ["O", 0.0617, 0.4199, 0.9261], ["O", 0.8262, 0.9895, 0.6792], ["O", 0.3548, 0.6729, 0.6316], ["O", 0.0171, 0.5089, 0.7378], ["La", 0.0436, 0.722, 0.7216], ["La", 0.0403, 0.9176, 0.7872], ["O", 0.5543, 0.2494, 0.8272], ["N", 0.0172, 0.5016, 0.6368], ["La", 0.8355, 0.5433, 0.6581], ["La", 0.7177, 0.9867, 0.785], ["La", 0.7348, 0.8577, 0.7186], ["O", 0.3626, 0.4105, 0.7381], ["O", 0.8705, 0.5637, 0.8927], ["O", 0.7508, 0.4714, 0.7035], ["O", 0.3853, 0.0069, 0.9173], ["O", 0.155, 0.1998, 0.908], ["Sc", 0.6111, 0.4886, 0.9356], ["La", 0.0055, 0.743, 0.8566], ["Sc", 0.4897, 0.668, 0.8857], ["La", 0.4454, 0.9138, 0.7163], ["O", 0.8295, 0.1657, 0.6325], ["N", 0.372, 0.7146, 0.8571], ["O", 0.5045, 0.479, 0.7948], ["Sc", 0.0001, 0.314, 0.6515], ["Sc", 0.3418, 0.1025, 0.8273], ["La", 0.6344, 0.1047, 0.922], ["O", 0.6475, 0.647, 0.9081], ["O", 0.8251, 0.122, 0.8255], ["O", 0.1795, 0.8298, 0.6329], ["O", 0.8678, 0.3659, 0.787], ["O", 0.8513, 0.0739, 0.906], ["N", 0.1817, 0.7399, 0.9027], ["Sc", 0.3696, 0.8805, 0.8775], ["Sc", 0.6098, 0.6302, 0.8224], ["O", 0.2033, 0.6962, 0.6925], ["O", 0.832, 0.165, 0.9596], ["Sc", 0.0587, 0.5452, 0.7796], ["O", 0.5608, 0.0615, 0.875], ["O", 0.5052, 0.8365, 0.9119], ["O", 0.091, 0.7411, 0.7721], ["O", 0.0682, 0.5699, 0.8267], ["Sc", 0.4683, 0.5933, 0.7622], ["Sc", 0.2744, 0.4805, 0.941], ["O", 0.6753, 0.0303, 0.7388], ["La", 0.1823, 0.0057, 0.9233], ["O", 0.2447, 0.9681, 0.7148], ["O", 0.4417, 0.2871, 0.6849], ["N", 0.2653, 0.2013, 0.8511], ["Sc", 0.0017, 0.212, 0.9336], ["Sc", 0.5304, 0.198, 0.6561], ["La", 0.9941, 0.6017, 0.9316], ["O", 0.2574, 0.9008, 0.8431], ["O", 0.5047, 0.3426, 0.906], ["O", 0.4969, 0.5082, 0.6314], ["Sc", 0.5093, 0.6745, 0.6572], ["Sc", 0.9364, 0.344, 0.8261], ["Sc", 0.6479, 0.13, 0.8391], ["O", 0.5162, 0.0296, 0.634], ["O", 0.7643, 0.5884, 0.8275], ["O", 0.5751, 0.2631, 0.748], ["La", 0.15, 0.525, 0.8755], ["O", 0.1635, 0.3032, 0.9638], ["O", 0.6685, 0.8428, 0.6324], ["O", 0.1683, 0.8291, 0.96], ["O", 0.5297, 0.9927, 0.8082], ["O", 0.6363, 0.627, 0.7394], ["O", 0.9979, 0.334, 0.6926], ["O", 0.4174, 0.7164, 0.7389], ["O", 0.3791, 0.5059, 0.6821], ["La", 0.2137, 0.4982, 0.7171], ["O", 0.469, 0.4983, 0.9607], ["O", 0.9671, 0.802, 0.6822], ["O", 0.6717, 0.6713, 0.68], ["O", 0.6698, 0.3475, 0.6328], ["La", 0.1742, 0.9853, 0.6642], ["O", 0.9958, 0.0018, 0.9579], ["Sc", 0.5732, 0.4995, 0.7058], ["La", 0.0031, 0.0926, 0.8626], ["La", 0.2693, 0.3407, 0.811], ["O", 0.1719, 0.3213, 0.634], ["O", 0.8062, 0.6572, 0.9578], ["La", 0.787, 0.2859, 0.7213], ["Sc", 0.3531, 0.3566, 0.6536], ["O", 0.8263, 0.6922, 0.6284], ["O", 0.8828, 0.9363, 0.7602], ["O", 0.3481, 0.1768, 0.6337], ["O", 0.5088, 0.9692, 0.9627], ["O", 0.0946, 0.3285, 0.8441], ["O", 0.0138, 0.9903, 0.6334], ["La", 0.3483, 0.1915, 0.7398], ["La", 0.6632, 0.3904, 0.7882], ["N", 0.2585, 0.1328, 0.7892], ["Sc", 0.3464, 0.8221, 0.9369], ["Sc", 0.3376, 0.3326, 0.8857], ["N", 0.3237, 0.5028, 0.9006], ["O", 0.9837, 0.8891, 0.8958]]}, "definitions": "The barrier for holes is the channel's valence edge less the insulator's, and that for electrons is the insulator's conduction edge less the channel's. By our own rule, the glass's valence edge passes over one filled level for every 20 anions, which in oxides usually puts it 0.2 to 0.7 eV under the highest, and with nitrogen can put it further. Its conduction edge passes over up to as many empty levels that are spread over fewer than ten atoms.", "run_times": ["r²SCAN and HSE06 on the channel's crystal (4 atoms): 11 s on 16 vCPUs (Intel Xeon).", "melt, quench and vibrations of the glass with PET-MAD, 6 runs (97 atoms): 1,010 to 1,946 s each on 4 vCPUs (AMD EPYC, Intel Xeon).", "r²SCAN relaxation of the glass in the DFT code, 6 runs (97 atoms): 165 to 887 s each on 16 vCPUs (Intel Xeon).", "levels of the glass in the DFT code, once with HSE06 and twice with dielectric-dependent PBE0, 6 runs (97 atoms): 393 to 632 s each on 16 vCPUs (Intel Xeon).", "melt and quench of the insulator on the channel with PET-MAD, 10 runs (279 atoms): 744 to 1,573 s each on 16 vCPUs (AMD EPYC, Intel Xeon).", "r²SCAN relaxation of the stack in the DFT code, 10 runs (369 atoms): 526 to 1,465 s each on 16 vCPUs (AMD EPYC, Intel Xeon)."]}